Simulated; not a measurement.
{"series": "The I1 stacking fault on (0 0 0 1), with the vector 1/6[2 0 -2 3], in hcp conductors", "what_changes": "the conductor", "about": "These values are gathered from the members' own records, and the series may have further members that aren't given here. A pair of members is compared in the methods that have both. The methods disagree on it if two put it in opposite orders, each by more than any stated margin, and it's otherwise too close to tell if one is within that margin. Signs are counted likewise. A percentage is null where the mean size is within the margin. Agreement between methods doesn't show that they're right.", "quantities": [{"quantity": "the specific resistance at 300 K, in fΩ m²", "methods_and_checks": [{"for": ["Co (hcp)"], "about": "A resistance is from the Landauer transmission, and leaves out the perfect crystals' ballistic one. In a magnet each spin's resistance is found alone, and the two are combined in parallel. This method missed its lab check. Aluminium's coherent twin resisted 9 times as much as in its one measurement, in each of two programs. Stacking faults in Al and Au differed from uncertain measurements by a factor of 1.5 on average. These energies haven't been compared with measurements."}, {"for": ["Ru (hcp)"], "about": "Plane-wave DFT, of a sharp fault that r²SCAN relaxed. A resistance is from the Landauer transmission, and leaves out the perfect crystals' ballistic one. This method missed its lab check. Aluminium's coherent twin resisted 9 times as much as in its one measurement, in each of two programs. Stacking faults in Al and Au differed from uncertain measurements by a factor of 1.5 on average. These energies haven't been compared with measurements."}], "members": [{"member": "Co (hcp)"}, {"member": "Ru (hcp)", "r²SCAN": 0.208, "PBEsol": 0.212, "LAK": 0.207}]}, {"quantity": "the energy, in J/m²", "methods_and_checks": [{"for": ["Co (hcp)"], "about": "A resistance is from the Landauer transmission, and leaves out the perfect crystals' ballistic one. In a magnet each spin's resistance is found alone, and the two are combined in parallel. This method missed its lab check. Aluminium's coherent twin resisted 9 times as much as in its one measurement, in each of two programs. Stacking faults in Al and Au differed from uncertain measurements by a factor of 1.5 on average. These energies haven't been compared with measurements."}, {"for": ["Ru (hcp)"], "about": "Plane-wave DFT, of a sharp fault that r²SCAN relaxed. A resistance is from the Landauer transmission, and leaves out the perfect crystals' ballistic one. This method missed its lab check. Aluminium's coherent twin resisted 9 times as much as in its one measurement, in each of two programs. Stacking faults in Al and Au differed from uncertain measurements by a factor of 1.5 on average. These energies haven't been compared with measurements."}], "members": [{"member": "Co (hcp)"}, {"member": "Ru (hcp)", "r²SCAN": 0.363, "PBEsol": 0.357, "RPBE": 0.319}]}]}